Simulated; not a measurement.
{"formula": "C23H14O", "space_group": "P-1", "property": "orbital make-up of the electronic states", "method": {"name": "r²SCAN+rVV10, with Löwdin's projections of the states", "program": "our DFT code", "known_error": "In our tests on 61 crystals, our DFT code and VASP agreed within 0.05 eV on a centre and 1 point on a share nine times in ten, but another choice of orbitals often changes a share by 10 to 60% of itself, and typically moves a centre by 0.1 eV, or by 0.3 for an early metal's d and 0.7 for a metal's p."}, "notes": ["Our DFT code projects the states on free atoms' orbitals, made orthogonal by Löwdin's method, and our own script averages over energy, so counts and shares are approximate.", "A shell's centre is the mean energy of the middle 80% of its filled states, over all its element's atoms, and its marks are the means around their 10% and 90% points. Its count includes its share of the bonds, so a formally empty shell has one too.", "Energies are from the valence-band top, and states are counted down to −12 eV. A shell may have gaps between its marks, so its centre is a mean and needn't be a level. Weight in a distant band can pull a mark far out, and the centre too.", "The shares of the highest filled and the lowest empty state are means over any states that are degenerate with them. Those within 0.3 eV can differ, since a flatter band nearby can outweigh that state.", "The rest of the states lies in shells that aren't named, such as most elements' outer s, or in no orbital, as between the atoms."], "caution": "Some of these results are doubtful; see the notes after them.", "structure": {"cell": {"a": 7.897, "b": 9.438, "c": 9.7, "alpha": 101.34, "beta": 95.61, "gamma": 92.74}, "sites": [["C", "2i", 0.0142, 0.4676, 0.1679], ["C", "2i", 0.0814, 0.8153, 0.9712], ["C", "2i", 0.0889, 0.2371, 0.0431], ["C", "2i", 0.1013, 0.2607, 0.4532], ["C", "2i", 0.1206, 0.0053, 0.3396], ["C", "2i", 0.137, 0.3789, 0.1126], ["C", "2i", 0.1428, 0.3737, 0.5676], ["C", "2i", 0.1571, 0.5833, 0.8474], ["C", "2i", 0.1613, 0.1241, 0.4559], ["C", "2i", 0.1824, 0.8737, 0.3417], ["C", "2i", 0.2036, 0.7256, 0.918], ["C", "2i", 0.2474, 0.357, 0.6874], ["C", "2i", 0.2669, 0.1036, 0.577], ["C", "2i", 0.2863, 0.8484, 0.4619], ["C", "2i", 0.2946, 0.4879, 0.8002], ["C", "2i", 0.3125, 0.2213, 0.6938], ["C", "2i", 0.3275, 0.965, 0.58], ["C", "2i", 0.3492, 0.7131, 0.4674], ["C", "2i", 0.4183, 0.1956, 0.8136], ["C", "2i", 0.4324, 0.9426, 0.7004], ["C", "2i", 0.4499, 0.6921, 0.5863], ["C", "2i", 0.4746, 0.062, 0.816], ["C", "2i", 0.4922, 0.8057, 0.7011], ["H", "2i", 0.0501, 0.5786, 0.2204], ["H", "2i", 0.0215, 0.2764, 0.3606], ["H", "2i", 0.0389, 0.0233, 0.2489], ["H", "2i", 0.119, 0.9256, 0.0258], ["H", "2i", 0.0983, 0.4799, 0.5647], ["H", "2i", 0.1538, 0.7859, 0.2505], ["H", "2i", 0.1839, 0.1679, -0.0019], ["H", "2i", 0.2689, 0.4208, 0.1222], ["H", "2i", 0.3366, 0.7635, 0.9294], ["H", "2i", 0.3199, 0.6247, 0.3764], ["H", "2i", 0.4554, 0.2853, 0.9017], ["H", "2i", 0.4266, 0.2115, 0.2075], ["H", "2i", 0.4432, 0.9561, 0.0936], ["H", "2i", 0.4977, 0.5872, 0.5901], ["O", "2i", 0.4425, 0.5194, 0.8528]], "relaxed_in": "r²SCAN+rVV10", "starting_structure": "a measured one from the Crystallography Open Database"}, "values": {"filled_shells": {"C 2p": {"electrons_per_atom": 2.8, "centre_eV": -5.13, "lower_mark_eV": -9.7, "upper_mark_eV": -1.5}, "H 1s": {"electrons_per_atom": 0.7, "centre_eV": -6.24, "lower_mark_eV": -10.2, "upper_mark_eV": -3.5}, "O 2p": {"electrons_per_atom": 4.6, "centre_eV": -3.83, "lower_mark_eV": -7.1, "upper_mark_eV": -1.1}}, "shares_within_0.3_eV_of_the_valence_band_top_percent": {"C 2p": 96, "O 2p": 3, "the rest": 1}, "shares_within_0.3_eV_of_the_conduction_band_bottom_percent": {"C 2p": 83, "O 2p": 14, "the rest": 3}, "shares_of_the_highest_filled_state_percent": {"C 2p": 96, "O 2p": 4, "the rest": 1}, "shares_of_the_lowest_empty_state_percent": {"C 2p": 82, "O 2p": 14, "the rest": 4}}, "ground_state": {"method": "r²SCAN+rVV10", "program": "our DFT code", "energy_above_hull_meV_per_atom": 164, "magnetic_order": "none"}, "notes_on_the_results": {"notes": ["What a shell has below the lowest energy that is counted, as in the 2s bands of N, O and F, is left out, so its count can be short. That limit may run through a band here, so the marks and centres of H 1s may depend on it.", "The remaining notes are on the crystal's structure and ground state.", "Its volume ends 7% smaller than in the measured structure from which it began. The calculation leaves out thermal and zero-point expansion.", "In our tests on crystals of molecules, so narrow a gap in r²SCAN+rVV10 was typically 25 to 40% narrower than HSE06's, which may itself be too narrow."]}, "run_times": {"this_property": ["Our DFT code, r²SCAN+rVV10 single point with density of states (76 atoms, 36 k-points, 252-point k-mesh for the density of states): 2.1 min on 16 vCPUs (AMD EPYC)."]}}